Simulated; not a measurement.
{"formula": "CrRh2Ir", "space_group": "Amm2", "property": "Bader charges", "method": {"name": "r²SCAN, with Bader's analysis of the density", "program": "our DFT code", "known_error": "In our tests on over 100 crystals, our DFT code's and VASP's mean charges of an element differed by 0.01 e in the median, and by about 0.3 e at most, in perchlorates, where our DFT code's match a calculation with all the electrons."}, "notes": ["A Bader charge is not an oxidation state: in a salt it's usually smaller, and in an alloy it also counts how the atoms share the space.", "Our own script averages the atoms' charges, and gives any maximum of the density on a bond between two like atoms of a non-metal or metalloid to those atoms.", "Electrons between the atoms, as in an electride, count as an atom's unless the density has a maximum there.", "The values leave out spin–orbit coupling.", "The remaining notes are on the crystal's structure and ground state.", "r²SCAN puts the magnetic metals Cr, Fe and Co too low in energy beside many of their compounds, so one that has been made can seem unstable, most of all where that element is among its competing phases.", "r²SCAN can give a metal moments that are too large, or that the real one lacks, and can choose the wrong order."], "caution": "The crystal's structure or ground state is in some doubt; see the notes after the results.", "values": {"mean_charges_e": {"Cr": 1.06, "Rh": -0.26, "Ir": -0.53}, "mean_basin_volumes_Å3": {"Cr": 9.2, "Rh": 14.4, "Ir": 16.3}}, "structure": {"cell": {"a": 4.301, "b": 5.407, "c": 9.337}, "sites": [["Cr", "2a", 0, 0, 0], ["Cr", "2b", 0.5, 0, 0.3325], ["Rh", "2a", 0, 0, 0.4978], ["Rh", "2b", 0.5, 0, 0.8339], ["Rh", "4d", 0, 0.248, 0.2506], ["Ir", "4e", 0.5, 0.2478, 0.0819]], "relaxed_in": "r²SCAN", "starting_structure": "a calculated one from the Open Quantum Materials Database"}, "ground_state": {"method": "r²SCAN", "program": "our DFT code", "energy_above_hull_meV_per_atom": 27, "magnetic_order": "antiferromagnetic"}, "notes_on_the_results": {"notes": ["The remaining notes are on the crystal's structure and ground state.", "In its magnetic order, a distortion shifts atoms by up to 0.02 Å, which is averaged out in the structure that is given."]}, "run_times": {"this_property": ["Our DFT code, r²SCAN single point with Bader charges (16 atoms, 432 k-points, spin-polarised): 3.1 min on 16 vCPUs (AMD EPYC)."]}}